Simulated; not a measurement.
{"title": "The binding of C–F pairs in Ru", "host": {"structure": "hexagonal close-packed", "space_group": "P6_3/mmc (194)", "sites_in_the_supercell": 96, "its_shortest_side_Å": 10.8}, "method": "Plane-wave PAW DFT in VASP 6.6.1, at 0 K and with no zero-point energy, in one periodic supercell of the ideal crystal. The learned potential PET-MAD proposed starts, and r²SCAN relaxed them. PBEsol and RPBE are single points on those structures, scaled to each one's own volume, and might themselves prefer others. All three share r²SCAN's corrections for a denser k-mesh and for elastic images. Relaxations were at a fixed lattice, at 420 eV on a 3×3×2 shifted mesh. The pairs' began shaken, and any symmetry that they nearly ended with was then made exact. The guests' values are from final single points at 500 eV, on a 4×4×4 shifted mesh, with Gaussian smearing of 0.2 eV extrapolated to none. The denser mesh is 6×6×6 shifted, with r²SCAN's density held, so VASP warns of its stress and forces, which aren't used. The ratios of the host's axes are r²SCAN's in our DFT code, another code. The potential relaxed 40 placings of the pair, and r²SCAN 4 of those: the nearest few, and the potential's lowest. So a lower form, or a bound one further apart, can have been missed. Sites are compared without the correction for images, with a replaced atom going to the bulk. No run with a guest had spin.", "definitions": "A binding energy is the total energy of the two lone guests' cells, less that of the pair's cell and the perfect one, so it's positive where they attract. It's corrected for each cell's elastic energy with its periodic images, by point dipoles in an anisotropic continuum, from r²SCAN's stresses and stiffness in all three methods. Each guest is on the site that r²SCAN found lowest for it alone, of those listed as tried, and may shift in a pair. Only the lowest place of each sort is given, and another, such as a second kind of void, can lie within 0.03 eV. The host lacks only the atoms that the guests replace. No further vacancy, antisite or third guest takes part, and nothing precipitates, though any of those may lie far lower. Spins are collinear, with no spin–orbit coupling. A relaxation volume is that by which the free crystal would swell, and a moment is that in the atom's own sphere. A guest's neighbours are the host's atoms up to 0.35 Å beyond its nearest. A lone guest's offset of under 0.1 Å from its site may only be left from a shaken start.", "lab_check": "Pairs of a substitutional and an interstitial guest missed our mark against measurements. For O with Ti, V and Ta in Nb, r²SCAN binds too weakly by 0.19, 0.14 and 0.24 eV (27, 25 and 80%), so its mean error is 37% of their mean binding, where the mark was 30%. The signs and the order are right. Those measurements (Lauf and Altstetter, Acta Metall. 27, 1979) rest on a model of trapping in alloys of a few per cent. No other host, and no interstitial but O, was checked.", "known_errors": "The cell's size is probably the largest error. Going from 108 to 256 atoms moved r²SCAN's binding energy of the closest pair by 0.004 eV (2%) for Al–Al in Cu and 0.005 (10%) for Cu–Cu in Al, but by 0.08 (48%) for Ti–O in Al, whose greatest fell by 0.06 (60%). So one of under about 0.1 eV may be the cell's, even where the methods agree. Relaxing at the coarser settings can leave 0.02 eV, which is 20% of a weak binding of 0.1 eV. In five cases, denser meshes moved r²SCAN's by up to 0.024 eV (at most 14% of a case's largest), and the other two methods', with the shared correction, by up to 0.04 (at most 42%). In two, a higher cutoff with harder datasets moved them by up to 0.008 eV (5%). Those tests moved a lone guest's relaxation volume by up to 1.3 Å³ (20%). A harder search with the same potential, from another seed, found no lower pair in 6 of 6 cases. All these tests were in Al or Cu, but for one of the self-consistent mesh in Mo. Halving the smearing moves a binding energy by 0.005 eV on average (5% of a weak one), and by up to 0.025. No second code has repeated these values.", "host's_volume_per_atom_Å³": {"r²SCAN": 13.56, "PBEsol": 13.33, "RPBE": 13.97}, "lone_guests_in_r²SCAN": {"C": {"site": "between the sites", "other_sites_tried_eV_above_it": {"off-centre in a vacancy of Ru": 1.87}, "neighbours_Å": "6 Ru at 2.00", "Bader_charge": -0.84, "relaxation_volume_Å³": 8.0, "principal_elastic_dipoles_eV": [16.3, 16.3, 17.9]}, "F": {"site": "off-centre in a vacancy of Ru", "other_sites_tried_eV_above_it": {"between the sites": 1.45}, "neighbours_Å": "3 Ru at 2.15", "off_its_site_Å": 0.73, "Bader_charge": -0.68, "relaxation_volume_Å³": 0.2, "principal_elastic_dipoles_eV": [-1.3, 1.2, 1.2]}}, "pairs": [{"distance_Å": 2.36, "binding_energy_eV": {"r²SCAN": 0.877, "PBEsol": 0.859, "RPBE": 0.749}, "of_which_the_corrections_eV": {"for_images": -0.009, "to_the_densest_mesh": -0.027}, "r²SCAN": {"shared_neighbours": 0, "change_in_relaxation_volume_Å³": -1.6, "host's_largest_move_Å": 0.1, "C": {"neighbours_Å": "2 Ru at 1.97, 2 Ru at 1.98, 1 Ru at 2.09", "Bader_charge": -0.7}, "F": {"neighbours_Å": "1 Ru at 2.07, 2 Ru at 2.17", "off_its_site_Å": 0.8, "Bader_charge": -0.67}}}, {"distance_Å": 3.54, "binding_energy_eV": {"r²SCAN": 0.313, "PBEsol": 0.301, "RPBE": 0.283}, "of_which_the_corrections_eV": {"for_images": 0.002, "to_the_densest_mesh": -0.019}, "r²SCAN": {"shared_neighbours": 0, "change_in_relaxation_volume_Å³": -0.3, "host's_largest_move_Å": 0.14, "C": {"neighbours_Å": "3 Ru at 1.98, 2 Ru at 2.02, 1 Ru at 2.03", "Bader_charge": -0.86}, "F": {"neighbours_Å": "2 Ru at 2.16, 1 Ru at 2.17", "off_its_site_Å": 0.71, "Bader_charge": -0.68}}}, {"distance_Å": 4.79, "binding_energy_eV": {"r²SCAN": 0.189, "PBEsol": 0.169, "RPBE": 0.148}, "of_which_the_corrections_eV": {"for_images": -0.003, "to_the_densest_mesh": -0.026}, "r²SCAN": {"shared_neighbours": 0, "change_in_relaxation_volume_Å³": -0.8, "host's_largest_move_Å": 0.29, "C": {"neighbours_Å": "1 Ru at 1.92, 2 Ru at 2.00, 2 Ru at 2.01, 1 Ru at 2.19", "Bader_charge": -0.8}, "F": {"neighbours_Å": "2 Ru at 2.16, 1 Ru at 2.19", "off_its_site_Å": 0.71, "Bader_charge": -0.68}}}], "greatest_binding_energy_of_these_eV": {"r²SCAN": 0.877, "PBEsol": 0.859, "RPBE": 0.749}, "the_methods'_agreement": {"the_closest_form": "attracts in r²SCAN, PBEsol and RPBE", "each_method's_lowest_form": "attracts in r²SCAN, PBEsol and RPBE", "methods_that_prefer_another_form_than_r²SCAN's_by_over_0.02_eV": "none"}, "pairing_constant": {"about": "The number of pairs over the product of the lone guests' numbers, all three counted per host atom, in a dilute solution at equilibrium. It's summed over the listed forms that bind, each by its number of orientations, and has no vibrational or magnetic entropy, so it's good only to an order of magnitude at best. It's less sure where a lone guest rattles on its site, as F does in Cu, whose 24 orientations could as well count as one. The guests may not move fast enough to reach it.", "log10_at_100_°C": {"r²SCAN": 12.3, "PBEsol": 12.1, "RPBE": 10.6}, "log10_at_400_°C": {"r²SCAN": 7.0, "PBEsol": 6.9, "RPBE": 6.1}}, "atoms_near_r²SCAN's_lowest_pair_Å": "C 0.00 0.00 0.00; F -1.37 -0.79 -1.76; Ru 0.08 -1.58 1.18; Ru -1.33 0.86 1.18; Ru 1.53 -0.78 -0.99; Ru 0.09 1.71 -0.99; Ru -2.70 -1.56 -3.14; Ru 1.49 0.86 1.18; Ru 0.14 -1.55 -3.12; Ru -1.27 0.89 -3.12; Ru -4.02 -0.73 -0.96; Ru -2.65 -3.11 -0.96; Ru -2.67 1.67 -0.97; Ru 0.11 -3.15 -0.97; Ru -2.63 -1.52 1.17; Ru -3.98 0.83 -3.09; Ru -1.27 -3.86 -3.09", "doubts": ["Some of these results are doubtful; see the notes after them."], "notes_on_the_results": {"doubts": ["Alone, F is in effect an interstitial bound to a vacancy, so part of a binding may be to the vacancy.", "r²SCAN's binding energy is still +0.19 eV in the farthest form, so further shells, and the guests' periodic images, may matter too."]}, "run_times": ["a reference's energy against its size, by r²SCAN in VASP (2 atoms): 155 s on 32 vCPUs (AMD EPYC).", "a reference's energy against its size, by PBEsol in VASP (2 atoms): 89 s on 32 vCPUs (AMD EPYC).", "a reference's energy against its size, by RPBE in VASP (2 atoms): 108 s on 32 vCPUs (AMD EPYC).", "a relaxation by r²SCAN at the quick settings, in VASP, 17 runs (96 to 97 atoms): 1,445 to 33,849 s each on 32 vCPUs (AMD EPYC, Intel Xeon).", "the strained host, for its stiffness, by r²SCAN in VASP, 6 runs (2 atoms): 556 to 1,048 s each on 32 vCPUs (AMD EPYC).", "tests of the perfect cell for a distortion and a moment, by r²SCAN in VASP (96 atoms): 9,716 s on 32 vCPUs (AMD EPYC).", "a single point by r²SCAN at the final settings, and on a denser mesh with its density held, in VASP, 8 runs (96 to 97 atoms): 3,997 to 21,471 s each on 32 vCPUs (AMD EPYC, Intel Xeon).", "a search with the learned potential PET-MAD, 9 runs: 32 to 170 s each on 8 vCPUs (AMD EPYC, Intel Xeon).", "a single point by PBEsol at the final settings, in VASP, 6 runs (96 to 97 atoms): 826 to 3,212 s each on 32 vCPUs (AMD EPYC, Intel Xeon).", "a single point by RPBE at the final settings, in VASP, 6 runs (96 to 97 atoms): 623 to 3,443 s each on 32 vCPUs (AMD EPYC, Intel Xeon)."]}